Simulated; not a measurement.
{"material": "amorphous Ta₈₂Zr₁₂Ti₆ oxide", "family": "optical oxide films and glasses", "design": {"base": "Ta", "second": "Ti", "second_percent": 6, "third": "Zr", "third_percent": 12, "fourth": null, "fourth_percent": 0}, "nominal_atomic_percent": {"O": 70.67, "Ta": 24.05, "Ti": 1.76, "Zr": 3.52}, "method": "One cell of this glass, which learned potentials quenched from the melt and DFT then relaxed. One cell's values scatter about the glass's. Springs kept the hot anions from pairing. So fast a quench leaves more disorder than a real glass has, and the composition may really crystallise or unmix. VASP then calculated the cells in r²SCAN+rVV10 at one k-point, without spin. A cell counts as relaxed if no force is over 0.15 eV/Å. A learned potential proposes how the ions follow a strain or a field, and directions in which it slides are pinned. That can leave one cell's modulus a fifth too high. The moduli are Voigt's averages, an upper bound. Neighbours are counted within 1.32 times the cation's usual distance to its three nearest anions, and their means are over the cations. The mean bond length averages each kind of bond's median. The formation energy is from the elements' crystals and molecules, whose runs had their own cutoff and k-meshes, with no correction. The electrons' responses are plain r²SCAN's. The spectrum is of independent electrons on a finer mesh, with the empty bands raised by HSE06's shift. Tauc's line is fitted where α is 30,000 to 200,000 per cm, and no gap is given where it ends well below the cells' lowest transitions. The index is at 633 nm, from ε∞ in a finite field, with that spectrum's dispersion.", "check_against_measurements": {"summary": "Against measurements on dense films and bulk glasses of oxides and oxynitrides, this method's mean error, and its root-mean-square error in a change, were: density 1% low and 5% (45 cases); Young's modulus 18% low and 21% (29 cases); index 1% high and 3% (34 cases); dielectric constant κ 3% low and 37% (76 cases); Tauc gap 13% low and 23% (31 cases, and 1 with no value). Over amorphous materials of all sorts, they were 1% high and 2% for 50 bond lengths, and 1% high and 13% for 53 coordination numbers. No formation energy or thermal conductivity was compared.", "properties": {"density": {"bar": "met", "least_change_taken_as_resolved": "12%"}, "Young's modulus": {"bar": "missed, with an error in a change of 21% (23% among films), against a bar of 11% and 64% for predicting no change", "least_change_taken_as_resolved": "26%"}, "refractive index": {"bar": "missed, with an error in a change of 4.1% among films, against a bar of 3.5% and 19% for predicting no change", "least_change_taken_as_resolved": "7%"}, "dielectric constant κ": {"bar": "missed, with an error in a change of 37% (45% among films), against a bar of 15% and 90% for predicting no change", "least_change_taken_as_resolved": "57%"}, "Tauc gap": {"bar": "missed, with an error in a change of 23%, against a bar of 9% and 39% for predicting no change", "least_change_taken_as_resolved": "26%"}, "mean bond length": {"bar": "missed, with an error in a change of 2.7% among films, against a bar of 2% and 22% for predicting no change", "least_change_taken_as_resolved": "4%"}, "mean coordination number": {"bar": "missed, with an error in a change of 13% (15% among films), against a bar of 10% and 69% for predicting no change", "least_change_taken_as_resolved": "17%"}}}, "atoms_in_the_cell": {"O": 70, "Ta": 24, "Ti": 2, "Zr": 3}, "density_g_per_cm3": 7.263, "youngs_modulus_gpa": 107.613, "mean_coordination": 5.966, "mean_bond_length_angstrom": 1.992, "formation_energy_ev_per_atom": -3.093, "bulk_modulus_gpa": 77.29, "shear_modulus_gpa": 42.436, "failures": [], "structure_from_the_learned_potential": {"cubic_cell_side_angstrom": 11.124, "positions_angstrom": {"O": [[8.963, 1.93, 4.284], [2.739, 7.966, 4.399], [0.425, 3.64, 3.448], [10.111, 6.951, 0.742], [4.923, 1.193, 2.475], [3.725, 7.274, 10.513], [6.552, 1.527, 4.8], [1.548, 6.051, 9.178], [5.718, 9.324, 1.198], [5.746, 6.055, 7.488], [9.179, 4.948, 9.618], [7.761, 3.827, 2.902], [4.349, 0.401, 5.504], [7.141, 3.867, 8.352], [6.135, 3.266, 1.005], [5.198, 3.574, 3.641], [7.687, 10.884, 10.829], [10.271, 0.61, 9.912], [2.456, 3.759, 9.354], [7.402, 8.335, 5.858], [2.619, 2.488, 2.361], [10.05, 7.426, 9.331], [4.218, 7.969, 7.523], [2.941, 10.242, 1.227], [9.817, 8.094, 4.266], [9.814, 2.466, 8.198], [8.07, 7.808, 2.34], [6.963, 6.685, 9.662], [3.495, 4.366, 6.952], [5.772, 3.829, 6.046], [9.427, 9.883, 1.967], [4.65, 5.162, 9.487], [5.043, 6.8, 4.988], [8.401, 1.509, 1.718], [10.85, 5.254, 7.531], [1.738, 6.411, 6.602], [11.02, 0.224, 7.381], [0.945, 2.984, 7.421], [8.021, 2.466, 10.315], [7.232, 10.653, 3.048], [10.982, 0.962, 2.63], [5.795, 6.396, 2.494], [1.576, 1.295, 10.111], [2.249, 0.109, 3.772], [3.004, 5.046, 4.226], [3.406, 7.954, 1.815], [0.599, 1.339, 5.295], [1.207, 4.847, 0.687], [7.36, 5.48, 4.568], [8.131, 8.397, 10.976], [3.799, 4.918, 1.479], [4.789, 2.306, 8.58], [4.489, 9.715, 3.603], [9.339, 10.704, 4.989], [7.844, 5.365, 0.79], [1.581, 8.475, 7.995], [0.757, 6.591, 2.672], [8.51, 3.279, 6.167], [9.59, 5.853, 2.964], [8.263, 0.447, 7.672], [0.736, 9.092, 2.613], [2.209, 9.865, 6.048], [5.425, 8.861, 9.787], [2.493, 1.005, 7.798], [8.289, 5.896, 6.965], [3.965, 10.829, 10.184], [10.273, 8.281, 6.839], [2.774, 2.433, 5.005], [9.865, 3.801, 1.127], [3.88, 2.434, 0.061]], "Ta": [[5.504, 0.134, 3.805], [2.732, 8.054, 6.43], [4.408, 3.097, 1.815], [0.446, 1.474, 8.581], [8.042, 3.221, 0.937], [11.105, 4.872, 2.113], [1.75, 4.618, 7.801], [0.201, 7.215, 8.008], [9.206, 0.456, 3.052], [4.17, 9.112, 0.198], [7.644, 9.563, 1.146], [2.567, 9.499, 2.937], [2.551, 0.573, 5.921], [6.649, 6.622, 5.92], [3.428, 1.39, 9.707], [7.21, 3.237, 4.665], [8.749, 6.593, 10.498], [5.207, 7.129, 9.127], [8.991, 4.414, 7.797], [10.417, 7.803, 2.471], [1.259, 1.906, 3.523], [8.519, 0.846, 9.51], [5.347, 4.003, 8.017], [7.591, 5.985, 2.615]], "Ti": [[3.929, 3.841, 5.082], [9.157, 8.943, 5.618]], "Zr": [[3.916, 6.548, 3.228], [9.579, 1.305, 6.241], [2.808, 5.259, 10.735]]}}, "structure_relaxed_by_dft": {"cubic_cell_side_angstrom": 11.007, "positions_angstrom": {"O": [[9.057, 2.078, 4.248], [2.567, 7.87, 4.262], [0.449, 3.609, 3.438], [10.017, 6.793, 0.846], [4.846, 1.124, 2.289], [3.694, 7.043, 10.429], [6.656, 1.434, 4.594], [1.615, 5.804, 8.977], [5.656, 9.181, 1.248], [5.629, 5.833, 7.388], [9.197, 4.896, 9.551], [7.588, 3.866, 2.89], [4.315, 0.635, 5.325], [7.12, 3.844, 8.269], [5.973, 3.271, 0.899], [5.072, 3.458, 3.555], [7.634, 10.832, 10.66], [10.251, 0.751, 9.905], [1.812, 3.379, 9.096], [7.248, 8.411, 5.898], [2.505, 2.332, 2.131], [10.148, 7.347, 9.32], [4.416, 7.9, 7.489], [2.839, 10.088, 1.128], [9.609, 8.086, 4.333], [9.721, 2.536, 8.249], [7.981, 7.759, 2.305], [6.923, 6.503, 9.563], [3.421, 4.085, 6.913], [5.716, 3.582, 5.961], [9.311, 9.807, 1.944], [4.513, 4.92, 9.338], [4.696, 6.923, 5.144], [8.127, 1.535, 1.79], [10.713, 5.325, 7.305], [1.843, 6.309, 6.466], [0.148, 0.369, 7.41], [0.672, 2.924, 6.908], [7.888, 2.486, 10.209], [7.148, 10.463, 3.01], [10.759, 0.927, 2.517], [5.651, 6.399, 2.593], [1.685, 0.932, 10.045], [2.269, 0.105, 3.696], [2.961, 4.943, 4.272], [3.322, 7.839, 1.761], [0.603, 1.086, 5.135], [1.127, 4.812, 0.69], [7.107, 5.514, 4.612], [8.097, 8.333, 10.8], [3.67, 4.865, 1.528], [4.922, 2.128, 8.539], [4.427, 9.556, 3.595], [9.239, 10.7, 4.991], [7.713, 5.352, 0.805], [1.823, 8.325, 7.881], [0.708, 6.555, 2.773], [8.507, 3.357, 6.116], [9.411, 5.803, 3.086], [8.38, 0.481, 7.524], [0.645, 9.059, 2.62], [2.563, 9.736, 6.021], [5.405, 8.667, 9.738], [2.631, 1.144, 7.719], [8.122, 6.013, 6.961], [4.204, 10.756, 10.209], [10.248, 8.333, 6.847], [2.594, 2.402, 4.853], [9.723, 3.755, 1.172], [3.61, 2.782, 10.868]], "Ta": [[5.382, 0.128, 3.716], [2.998, 7.863, 6.236], [4.325, 3.043, 1.766], [0.569, 1.649, 8.661], [7.909, 3.227, 0.924], [10.946, 4.875, 2.155], [1.584, 4.48, 7.481], [0.357, 7.201, 7.913], [8.989, 0.478, 3.109], [4.138, 8.922, 0.208], [7.559, 9.532, 1.068], [2.494, 9.398, 2.862], [2.474, 0.582, 5.87], [6.483, 6.691, 5.937], [3.485, 1.303, 9.616], [7.21, 3.177, 4.638], [8.732, 6.549, 10.408], [5.149, 6.93, 9.074], [8.884, 4.493, 7.721], [10.216, 7.785, 2.545], [1.196, 1.828, 3.349], [8.524, 0.935, 9.35], [5.316, 3.834, 7.906], [7.457, 5.965, 2.632]], "Ti": [[3.864, 3.667, 5.025], [9.028, 8.984, 5.705]], "Zr": [[3.748, 6.445, 3.172], [9.776, 1.482, 6.208], [2.722, 4.876, 10.567]]}}, "run_times": ["melt and quench on the learned potential PET-MAD-S 1.6 (with VASP's single points, to correct its pressure), 6 runs (99 to 102 atoms): 5,845 to 11,204 s each on 4 vCPUs (AMD EPYC, Intel Xeon).", "r²SCAN+rVV10 relaxation in VASP, 6 runs (99 to 102 atoms): 646 to 1,831 s each on 16 vCPUs (AMD EPYC).", "r²SCAN response to a field in VASP, 4 runs (99 to 102 atoms): 1,673 to 3,902 s each on 16 vCPUs (AMD EPYC, Intel Xeon).", "r²SCAN+rVV10 force constants in VASP, 4 runs (99 to 102 atoms): 737 to 1,228 s each on 16 vCPUs (AMD EPYC, Intel Xeon).", "r²SCAN+rVV10 elastic constants in VASP, 6 runs (99 to 102 atoms): 1,266 to 1,520 s each on 16 vCPUs (AMD EPYC, Intel Xeon).", "HSE06 levels in VASP, 4 runs (99 to 102 atoms): 337 to 369 s each on 16 vCPUs (AMD EPYC, Intel Xeon).", "r²SCAN optical spectrum in VASP, 4 runs (99 to 102 atoms): 580 to 1,380 s each on 16 vCPUs (AMD EPYC, Intel Xeon).", "r²SCAN response to a field in VASP (again, by damped steps, as the Born charges had missed their sum rule) (102 atoms): 5,883 s on 16 vCPUs (AMD EPYC)."]}